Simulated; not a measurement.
{"material": "GaN with Zn on 12.5% of the cation sites and Si on 12.5% of the cation sites, stress-free", "wanted": "its permittivity, stiffness and piezoelectric constants", "series": ["GaN with 6 X on cation sites and 6 Si on cation sites, in a cell of 48 formula units, stress-free: the element X changes", "GaN with 6 Zn on cation sites and 6 X on cation sites, in a cell of 48 formula units, stress-free: the element X changes", "GaN with n Zn on cation sites and n Si on cation sites, in a cell of 48 formula units, stress-free: the number n changes"], "method": "Plane-wave PAW DFT in our DFT code, at 0 K, in a neutral periodic cell of 48 formula units, Ga36Zn6Si6N48, with a smooth cutoff centred at 570 eV (510 in HSE06). Structures were searched with the learned potential PET-MAD, and relaxed on the forces of r²SCAN+rVV10. The cations are in one fixed quasi-random arrangement. The cell's a and c are relaxed, and it keeps its hexagonal shape. Values in r²SCAN, PBEsol, LDA and HSE06 are each relaxed again in that functional, on its own lattice. Gaps are between the last filled and the first empty level on four k-points that include Γ, after a search for lower electronic states. Optical permittivities and Born charges are by perturbation theory, on k-points that our DFT code refines. The ions' harmonic response, the stiffness and the Berry phases are by finite differences on a shifted 2×2×2 k-mesh, and in HSE06 on those four points.", "definitions": "Permittivities are relative and at fixed strain, stiffnesses are at fixed field, and piezoelectric constants are the proper ones. All are those of one domain, with no part from moving walls, hopping defects or a change of phase. Axis 3 is c, from a cation to the anion that it bonds along c, and the tensors are averaged about it. d33f = e33/C33 and e31f = e31 − e33·C13/C33 are a clamped film's, kt² = e33²/(e33² + ε₀·ε33·C33), and the sound speed is the longitudinal one at open circuit. The effective polar frequency is that at which one vibration with all the Born charges' strength would give the ions' part of the permittivity. The shifts are means along axis 3, for a field or a strain along it, and linearity is tested only there. Coordinations are Hoppe's effective ones.", "known_errors": ["Mean errors of r²SCAN+rVV10 against measurements at room temperature, with marks that were set beforehand: undoped wurtzites' stiffness, 5% on 15 values (mark 10%); undoped wurtzites' piezoelectric constants, 17% on 6 values (mark 20%); undoped wurtzites' static permittivity, 8% on 5 values (mark 15%); d33 in wurtzite alloys other than AlScN, 57% on 4 values (mark 30%), which misses; their gain in d33, 37% on 6 changes with doping (mark 50%); wurtzites' optical permittivity, 12% on 11 values (mark 10%) and 37% on 5 changes with doping (mark 50%), which misses.", "For GaN alone, the sizes were off by these amounts: static permittivity +0 to +1% (2 values); stiffness −2 to +5% (5 values); optical permittivity +1% (1 value).", "Most alloys' measured values are films' or resonators', and laboratories differ by up to about half, so that error may not all be the method's. Strained films, GaN's piezoelectric constants and hosts other than AlN, GaN and ZnO weren't checked against measurements.", "Against denser k-meshes, in three alloys, the semilocal permittivities, stiffnesses and e33 moved by 0.2% at most, and the shears' e by under 2%.", "In 8 polar cells VASP, along our DFT code's patterns of shifts, differed on average by 12.6% in the ions' part of ε33, 1.2% in e33 and 0.3% in C33.", "In 12 nitride alloys, the standard deviation between two or three quasi-random arrangements was 0 to 8% in e33, 1 to 12% in d33f and 0 to 5% in ε33."], "phases": {"wurtzite": {"static_permittivity_33": {"r²SCAN+rVV10": 10.97, "r²SCAN": 11.08, "PBEsol": 11.7, "LDA": 11.2, "HSE06": 10.72}, "static_permittivity_11": {"r²SCAN+rVV10": 9.93, "r²SCAN": 10.01, "PBEsol": 10.57, "LDA": 10.15, "HSE06": 9.66}, "optical_permittivity_33": {"r²SCAN+rVV10": 5.54, "r²SCAN": 5.53, "PBEsol": 6.07, "LDA": 5.87, "HSE06": 5.19}, "optical_permittivity_11": {"r²SCAN+rVV10": 5.35, "r²SCAN": 5.34, "PBEsol": 5.85, "LDA": 5.66, "HSE06": 5.03}, "e33_C_per_m2": {"r²SCAN+rVV10": 0.74, "r²SCAN": 0.66, "PBEsol": 0.71, "LDA": 0.78, "HSE06": 0.7}, "e31_C_per_m2": {"r²SCAN+rVV10": -0.43, "r²SCAN": -0.4, "PBEsol": -0.43, "LDA": -0.47, "HSE06": -0.41}, "e15_C_per_m2": {"r²SCAN+rVV10": -0.3, "r²SCAN": -0.27, "PBEsol": -0.29, "LDA": -0.32, "HSE06": -0.28}, "d33_pm_per_V": {"r²SCAN+rVV10": 2.6, "r²SCAN": 2.4, "PBEsol": 2.7, "LDA": 2.7, "HSE06": 2.5}, "d31_pm_per_V": {"r²SCAN+rVV10": -1.4, "r²SCAN": -1.3, "PBEsol": -1.5, "LDA": -1.5, "HSE06": -1.3}, "d15_pm_per_V": {"r²SCAN+rVV10": -3.2, "r²SCAN": -2.9, "PBEsol": -3.3, "LDA": -3.4, "HSE06": -2.9}, "d33f_pm_per_V": {"r²SCAN+rVV10": 1.88, "r²SCAN": 1.71, "PBEsol": 1.92, "LDA": 1.96, "HSE06": 1.8}, "e31f_C_per_m2": {"r²SCAN+rVV10": -0.62, "r²SCAN": -0.57, "PBEsol": -0.61, "LDA": -0.67, "HSE06": -0.58}, "thickness_coupling_kt2_percent": {"r²SCAN+rVV10": 1.4, "r²SCAN": 1.1, "PBEsol": 1.3, "LDA": 1.5, "HSE06": 1.3}, "C33_GPa": {"r²SCAN+rVV10": 393, "r²SCAN": 388, "PBEsol": 372, "LDA": 399, "HSE06": 388}, "C11_GPa": {"r²SCAN+rVV10": 356, "r²SCAN": 353, "PBEsol": 336, "LDA": 359, "HSE06": 358}, "C12_GPa": {"r²SCAN+rVV10": 135, "r²SCAN": 131, "PBEsol": 128, "LDA": 138, "HSE06": 131}, "C13_GPa": {"r²SCAN+rVV10": 101, "r²SCAN": 97, "PBEsol": 96, "LDA": 103, "HSE06": 98}, "C44_GPa": {"r²SCAN+rVV10": 94, "r²SCAN": 95, "PBEsol": 89, "LDA": 93, "HSE06": 98}, "sound_speed_along_c_km_per_s": {"r²SCAN+rVV10": 8.26, "r²SCAN": 8.22, "PBEsol": 8.06, "LDA": 8.24, "HSE06": 8.23}, "gap_eV": {"r²SCAN+rVV10": 1.69, "r²SCAN": 1.7, "PBEsol": 1.25, "LDA": 1.46, "HSE06": 2.63}, "lattice_constants_A": {"r²SCAN+rVV10": [3.155, 5.143], "r²SCAN": [3.163, 5.154], "PBEsol": [3.16, 5.154], "LDA": [3.131, 5.109], "HSE06": [3.164, 5.147]}, "what_explains_them_in_r²SCAN+rVV10": {"c_over_a": 1.63, "mean_u": 0.3766, "least_and_most_buckling_of_a_column_A": [0.54, 0.74], "volume_per_cation_site_A3": 22.18, "density_g_per_cm3": 5.839, "by_element": {"Ga": {"coordination": 3.9, "bond_A": 1.937, "bader_charge_e": 1.67, "born_charge_11_33_e": [2.66, 2.79], "shift_against_N_pm_per_MV_per_cm": 0.25, "shift_against_N_pm_per_percent_of_strain": 0.82}, "Si": {"coordination": 3.9, "bond_A": 1.776, "bader_charge_e": 3.14, "born_charge_11_33_e": [3.16, 3.27], "shift_against_N_pm_per_MV_per_cm": 0.15, "shift_against_N_pm_per_percent_of_strain": 0.51}, "Zn": {"coordination": 3.9, "bond_A": 2.007, "bader_charge_e": 1.12, "born_charge_11_33_e": [1.88, 2.02], "shift_against_N_pm_per_MV_per_cm": 0.27, "shift_against_N_pm_per_percent_of_strain": 0.98}, "N": {"coordination": 3.8, "bond_A": 1.911, "bader_charge_e": -1.79, "born_charge_11_33_e": [-2.62, -2.75]}}, "largest_shear_stress_that_the_held_shape_leaves_GPa": 0.6, "effective_polar_frequency_11_33_per_cm": [549, 529], "ions'_part_of_the_permittivity_33": {"linear": 5.43, "between fields of ±1 MV/cm": 5.43}, "with_the_ions_clamped": {"e33_C_per_m2": -0.84, "C33_GPa": 476}, "ions'_part_of_e33_C_per_m2": {"linear": 1.58, "between strains of ±0.5%": 1.58}}}}, "changes": {"from": "GaN, stress-free", "the wurtzite phase's static permittivity along c": {"r²SCAN+rVV10": 0.43, "r²SCAN": 0.45, "PBEsol": 0.51, "LDA": 0.5, "HSE06": 0.44, "methods_agree_on_the_sign": "yes"}, "the wurtzite phase's e33, in C/m²": {"r²SCAN+rVV10": -0.05, "r²SCAN": -0.07, "PBEsol": -0.04, "LDA": -0.03, "HSE06": -0.07, "methods_agree_on_the_sign": "yes"}, "the wurtzite phase's d33 with its plane clamped, in pm/V": {"r²SCAN+rVV10": -0.08, "r²SCAN": -0.11, "PBEsol": -0.04, "LDA": -0.02, "HSE06": -0.12, "methods_agree_on_the_sign": "too close to tell"}, "the wurtzite phase's thickness coupling kt², in %": {"r²SCAN+rVV10": -0.2, "r²SCAN": -0.3, "PBEsol": -0.2, "LDA": -0.2, "HSE06": -0.3, "methods_agree_on_the_sign": "yes"}, "the wurtzite phase's C33, in GPa": {"r²SCAN+rVV10": -11, "r²SCAN": -11, "PBEsol": -10, "LDA": -10, "HSE06": -13, "methods_agree_on_the_sign": "yes"}}, "r²SCAN+rVV10_structure_of_the_wurtzite_phase": {"cell_A": [[9.466, 0.0, 0.0], [0.0, 10.931, 0.0], [0.0, 0.0, 10.287]], "fractional_positions": {"Ga": "0.0011 0.9947 0.9996; 0.1718 0.2496 0.9970; 0.0009 0.1674 0.2508; 0.1653 0.4149 0.2524; 0.0037 0.9985 0.5029; 0.1712 0.2474 0.5037; 0.0019 0.1666 0.7496; 0.1698 0.4170 0.7428; 0.0017 0.4991 0.9982; 0.9965 0.6651 0.2503; 0.1698 0.9197 0.2516; 0.0010 0.5016 0.5018; 0.1642 0.7512 0.5014; 0.0020 0.6685 0.7502; 0.1700 0.9135 0.7524; 0.3336 0.1646 0.2474; 0.4982 0.4176 0.2497; 0.4955 0.2488 0.5047; 0.3313 0.5004 0.9974; 0.4982 0.7493 0.9958; 0.5008 0.9215 0.2534; 0.5009 0.7511 0.4989; 0.4983 0.9148 0.7511; 0.8325 0.2510 0.9985; 0.6650 0.1683 0.2495; 0.6631 0.0011 0.5028; 0.8326 0.2468 0.5016; 0.6604 0.1695 0.7512; 0.8321 0.4162 0.7473; 0.6681 0.4972 0.9974; 0.8298 0.7531 0.9982; 0.8292 0.9199 0.2543; 0.6642 0.5000 0.4997; 0.8339 0.7523 0.5016; 0.6661 0.6659 0.7473; 0.8328 0.9186 0.7513", "Si": "0.1710 0.7478 0.9998; 0.4987 0.2542 0.9998; 0.3357 0.6605 0.2487; 0.3313 0.4995 0.4971; 0.8346 0.4176 0.2526; 0.6672 0.6635 0.2531", "Zn": "0.3396 0.0001 0.9958; 0.3328 0.0010 0.5060; 0.3365 0.1655 0.7531; 0.4976 0.4176 0.7463; 0.3340 0.6672 0.7458; 0.6632 0.0026 0.9984", "N": "0.9983 0.9985 0.1888; 0.1657 0.2526 0.1873; 0.0009 0.1679 0.4378; 0.1767 0.4246 0.4397; 0.0017 0.9999 0.6910; 0.1615 0.2528 0.6877; 0.0011 0.1648 0.9414; 0.1669 0.4184 0.9357; 0.9872 0.4935 0.1935; 0.1809 0.7382 0.1812; 0.9983 0.6656 0.4350; 0.1617 0.9107 0.4341; 0.9986 0.5015 0.6884; 0.1609 0.7501 0.6846; 0.0127 0.6711 0.9508; 0.1627 0.8969 0.9468; 0.3347 0.9976 0.1914; 0.5017 0.2559 0.1764; 0.3339 0.1737 0.4316; 0.4867 0.4261 0.4373; 0.3321 0.9941 0.6969; 0.5039 0.2507 0.6844; 0.3483 0.1806 0.9515; 0.4989 0.4110 0.9532; 0.3309 0.5096 0.1914; 0.5012 0.7277 0.1984; 0.3312 0.6534 0.4231; 0.5047 0.9117 0.4364; 0.3274 0.5004 0.6631; 0.5066 0.7486 0.6817; 0.3212 0.6691 0.9477; 0.5033 0.9074 0.9365; 0.6671 0.0028 0.1933; 0.8320 0.2670 0.1927; 0.6646 0.1705 0.4359; 0.8339 0.4165 0.4240; 0.6674 0.0021 0.6904; 0.8331 0.2498 0.6890; 0.6540 0.1844 0.9439; 0.8359 0.4188 0.9377; 0.6808 0.5052 0.1997; 0.8169 0.7432 0.1928; 0.6686 0.6646 0.4228; 0.8332 0.9178 0.4413; 0.6733 0.5029 0.6825; 0.8340 0.7499 0.6893; 0.6664 0.6618 0.9393; 0.8372 0.9147 0.9379"}}, "run_times": ["one phase's search with PET-MAD, and its r²SCAN+rVV10 relaxations in our DFT code, 2 runs (96 atoms): 131 to 139 s each on 8 vCPUs (AMD EPYC).", "r²SCAN+rVV10 relaxations and responses to fields and strains, for 1 phase, in our DFT code (96 atoms): 138 s on one H200.", "the phases relaxed again in r²SCAN, in our DFT code, with steps from PET-MAD (96 atoms): 57 s on 8 vCPUs (AMD EPYC).", "r²SCAN relaxations and responses to fields and strains, for 1 phase, in our DFT code (96 atoms): 80 s on one H200.", "the phases relaxed again in PBEsol, in our DFT code, with steps from PET-MAD (96 atoms): 46 s on 8 vCPUs (AMD EPYC).", "PBEsol relaxations and responses to fields and strains, for 1 phase, in our DFT code (96 atoms): 75 s on one H200.", "the phases relaxed again in LDA, in our DFT code, with steps from PET-MAD (96 atoms): 53 s on 8 vCPUs (AMD EPYC).", "LDA relaxations and responses to fields and strains, for 1 phase, in our DFT code (96 atoms): 59 s on one H200.", "HSE06 relaxations and responses to fields and strains, for 1 phase, in our DFT code (96 atoms): 207 s on one H200."]}